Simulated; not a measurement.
{"formula": "C8H8HgN4S2", "space_group": "Fdd2", "property": "orbital make-up of the electronic states", "method": {"name": "r²SCAN+rVV10, with Löwdin's projections of the states", "program": "our DFT code", "known_error": "In our tests on 61 crystals, our DFT code and VASP agreed within 0.05 eV on a centre and 1 point on a share nine times in ten, but another choice of orbitals often changes a share by 10 to 60% of itself, and typically moves a centre by 0.1 eV, or by 0.3 for an early metal's d and 0.7 for a metal's p."}, "notes": ["Our DFT code projects the states on free atoms' orbitals, made orthogonal by Löwdin's method, and our own script averages over energy, so counts and shares are approximate.", "A shell's centre is the mean energy of the middle 80% of its filled states, over all its element's atoms, and its marks are the means around their 10% and 90% points. Its count includes its share of the bonds, so a formally empty shell has one too.", "What a shell has below the lowest energy that is counted, as in the 2s bands of N, O and F, is left out, so its count can be short.", "Energies are from the valence-band top, and states are counted down to −12 eV, or −17 for Hg 5d. A shell may have gaps between its marks, so its centre is a mean and needn't be a level. Weight in a distant band can pull a mark far out, and the centre too.", "The shares of the highest filled and the lowest empty state are means over any states that are degenerate with them. Those within 0.3 eV can differ, since a flatter band nearby can outweigh that state.", "The rest of the states lies in shells that aren't named, such as most elements' outer s, or in no orbital, as between the atoms. Most metals' empty p shells aren't projected on, so their neighbours' counts and shares take in part of that weight.", "These states are calculated without spin–orbit coupling, which would split Hg 5d.", "The remaining notes are on the crystal's structure and ground state.", "The gap in r²SCAN+rVV10 is typically 20 to 30% too narrow, by our tests."], "structure": {"cell": {"a": 12.653, "b": 21.055, "c": 8.245}, "sites": [["Hg", "8a", 0, 0, -0.0009], ["C", "16b", 0.0394, 0.0492, 0.5753], ["C", "16b", 0.041, 0.048, 0.4061], ["C", "16b", 0.049, 0.1738, 0.132], ["C", "16b", 0.0802, 0.1049, 0.6666], ["N", "8a", 0, 0, 0.3223], ["N", "8a", 0, 0, 0.6584], ["N", "16b", 0.0368, 0.128, 0.0544], ["H", "16b", 0.0198, 0.1229, 0.7491], ["H", "16b", 0.0752, 0.0868, 0.338], ["H", "16b", 0.1039, 0.1427, 0.5842], ["H", "16b", 0.1022, 0.341, 0.9913], ["S", "16b", 0.058, 0.2381, 0.2468]], "relaxed_in": "r²SCAN+rVV10", "starting_structure": "a measured one from the Crystallography Open Database"}, "values": {"filled_shells": {"Hg 5d": {"electrons_per_atom": 9.9, "centre_eV": -5.69, "lower_mark_eV": -6.9, "upper_mark_eV": -4.2}, "C 2p": {"electrons_per_atom": 2.6, "centre_eV": -4.83, "lower_mark_eV": -8.8, "upper_mark_eV": -1.8}, "N 2p": {"electrons_per_atom": 3.5, "centre_eV": -3.49, "lower_mark_eV": -7.5, "upper_mark_eV": -0.8}, "H 1s": {"electrons_per_atom": 0.7, "centre_eV": -5.14, "lower_mark_eV": -9.3, "upper_mark_eV": -2.9}, "S 3p": {"electrons_per_atom": 4.3, "centre_eV": -2.77, "lower_mark_eV": -7.0, "upper_mark_eV": -0.6}}, "shares_within_0.3_eV_of_the_valence_band_top_percent": {"N 2p": 43, "S 3p": 18, "C 2p": 17, "Hg 5d": 6, "H 1s": 4, "the rest": 12}, "shares_within_0.3_eV_of_the_conduction_band_bottom_percent": {"N 2p": 41, "C 2p": 27, "S 3p": 6, "H 1s": 3, "the rest": 23}, "shares_of_the_highest_filled_state_percent": {"N 2p": 43, "C 2p": 18, "S 3p": 17, "Hg 5d": 7, "H 1s": 4, "the rest": 12}, "shares_of_the_lowest_empty_state_percent": {"N 2p": 36, "C 2p": 24, "S 3p": 8, "H 1s": 2, "the rest": 29}}, "ground_state": {"method": "r²SCAN+rVV10", "program": "our DFT code", "energy_above_hull_meV_per_atom": 250, "magnetic_order": "none"}, "run_times": {"this_property": ["Our DFT code, r²SCAN+rVV10 single point with density of states (46 atoms, 4×4×4 k-mesh, 9×9×9 k-mesh for the density of states): 2.6 min on 16 vCPUs (AMD EPYC)."]}}